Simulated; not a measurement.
{"formula": "Mg2Sn2AsP3", "space_group": "C2", "property": "Seebeck coefficient against doping and temperature", "of": {"carriers": "electrons"}, "method": {"name": "Boltzmann equation at a constant relaxation time, on HSE06's bands with spin–orbit coupling, as our own script fitted them to its levels and r²SCAN's", "program": "The DFT code and BoltzTraP2 26.3.1"}, "notes": ["BoltzTraP2 interpolated the bands from 511 k-points that symmetry leaves distinct, and misses further points near the edges by about 1 meV.", "Each mass is that of one parabolic band with as many electrons and the same conductivity or Seebeck coefficient.", "The values without an axis are for grains of all orientations side by side. In so low a symmetry the axes are the conductivity's principal ones, which are found anew at each doping and temperature.", "While one sign of carrier conducts, the coefficient depends on how the relaxation time changes with energy, and not on its length. The second set of values has scattering in proportion to the density of states, which in doped crystals missed measurements by more, nearly always falling short, and sometimes had the wrong sign.", "Doping only moves the Fermi level in the static crystal's bands, which is crude at 10²¹ per cm³. Phonon drag and polarons are left out, and whether the crystal can be so doped or so heated isn't calculated.", "The remaining notes are on the crystal's structure and ground state.", "The gap in r²SCAN+rVV10 is typically 20 to 30% too narrow, by our tests."], "caution": "Some of these results are doubtful; see the notes after them.", "values": {"net_doping_per_cm3": [1e+18, 1e+19, 1e+20, 1e+21], "seebeck_coefficient_microvolt_per_K": {"300 K": [-252, -94, -76, null], "600 K": [-362, -190, -148, -106], "900 K": [-501, -322, -221, -140]}, "seebeck_coefficient_with_scattering_by_density_of_states_microvolt_per_K": {"300 K": [-200, -54, 62, null], "600 K": [-287, -109, 22, 22], "900 K": [-364, -176, -25, 44]}, "seebeck_coefficient_by_axis_microvolt_per_K": {"best conducting": {"300 K": [-252, -94, -76, null], "600 K": [-362, -191, -149, -109], "900 K": [-502, -323, -224, -145]}, "second": {"300 K": [-252, -94, -76, null], "600 K": [-362, -190, -151, -111], "900 K": [-504, -326, -227, -148]}, "third": {"300 K": [-252, -94, -75, null], "600 K": [-362, -190, -145, -95], "900 K": [-497, -317, -212, -124]}}, "conductivity_over_relaxation_time_1e18_per_ohm_m_s": {"300 K": [0.18, 1.6, 10, null], "600 K": [0.15, 1.4, 9.0, 56], "900 K": [0.11, 1.0, 7.6, 50]}, "conductivity_over_relaxation_time_by_axis_1e18_per_ohm_m_s": {"best conducting": {"300 K": [0.18, 1.7, 11, null], "600 K": [0.16, 1.5, 9.6, 60], "900 K": [0.11, 1.1, 8.1, 55]}, "second": {"300 K": [0.18, 1.6, 9.9, null], "600 K": [0.15, 1.4, 9.0, 58], "900 K": [0.11, 1.0, 7.7, 53]}, "third": {"300 K": [0.17, 1.5, 9.5, null], "600 K": [0.15, 1.3, 8.5, 50], "900 K": [0.1, 0.97, 7.1, 44]}}, "fermi_level_above_the_conduction_band_bottom_eV": {"300 K": [0.0, 0.1, 0.32, null], "600 K": [-0.08, 0.07, 0.27, 0.48], "900 K": [-0.2, -0.02, 0.2, 0.44]}, "conductivity_mass_in_electron_masses": {"300 K": [0.16, 0.18, 0.28, null], "600 K": [0.19, 0.2, 0.31, 0.5], "900 K": [0.26, 0.27, 0.37, 0.56]}, "seebeck_mass_in_electron_masses": {"300 K": [0.15, 0.16, 0.56, null], "600 K": [0.18, 0.2, 0.65, 1.9], "900 K": [0.35, 0.4, 0.83, 1.9]}, "highest_power_factor_over_relaxation_time_1e10_W_per_m_K2_s": {"300 K": 21, "600 K": 63, "900 K": 99}, "doping_at_that_power_factor_per_cm3": {"300 K": 1e+21, "600 K": 1e+21, "900 K": 1e+21}, "seebeck_coefficient_at_that_power_factor_microvolt_per_K": {"300 K": -59, "600 K": -106, "900 K": -140}, "with_a_coefficient_of_at_least_100_microvolt_per_K": {"highest_power_factor_over_relaxation_time_1e10_W_per_m_K2_s": {"300 K": 1.5}, "doping_at_that_power_factor_per_cm3": {"300 K": 5e+18}, "seebeck_coefficient_at_that_power_factor_microvolt_per_K": {"300 K": -133}}, "gap_of_these_bands_eV": 1.89}, "structure": {"cell": {"a": 12.981, "b": 5.911, "c": 5.949, "beta": 117.08}, "sites": [["Mg", "4c", 0.129, 0, 0.871], ["Sn", "4c", 0.1257, 0.4899, 0.3791], ["As", "2a", 0, 0.7481, 0], ["P", "2b", 0, 0.2456, 0.5], ["P", "4c", 0.2496, 0.2421, 0.2555]], "relaxed_in": "r²SCAN+rVV10", "starting_structure": "a calculated one from the Open Quantum Materials Database"}, "ground_state": {"method": "r²SCAN+rVV10", "program": "dft", "energy_above_hull_meV_per_atom": 2, "magnetic_order": "none"}, "notes_on_the_results": {"notes": ["The bands are r²SCAN's, corrected by a fit to HSE06's own levels at 48 k-points. Near the edges the fit misses a point that is left out of it by about 4 meV, on average.", "The bands have a gap of 1.89 eV, against a gap of 1.58 eV in r²SCAN with spin–orbit coupling.", "Within 0.3 eV of their bottom, the conduction bands have minima at Γ (one valley).", "A null Seebeck coefficient at one doping is where the Fermi level would lie over 0.5 eV beyond the gap, which wasn't calculated.", "The highest power factor is sought among the dopings of 10¹⁷ to 10²¹ per cm³ that give the coefficient the carriers' own sign, and leave the Fermi level within 0.5 eV of the gap. At 300, 600 and 900 K it is still rising at one of those limits. At 300 K its coefficient is under 100 μV/K in size, so the carriers' own conduction of heat would leave a poor thermoelectric."], "on_the_method": {"known_error": "In our only tests with gaps over 1 eV in r²SCAN, on three oxides and TiCoSb, whose gaps reach 2.2 eV, it fell short of all 14 measured coefficients, typically by a third."}}, "run_times": {"this_property": ["r²SCAN single point, 2 runs (8 atoms): 9 s (48 k-points) and 20 s (200 k-points) on 4 vCPUs (AMD EPYC).", "r²SCAN single point with band energies, 2 runs (8 atoms, 48 k-points): 12 s (bands at 20 k-points) and 25 s (bands at 106 k-points) on 4 vCPUs (AMD EPYC).", "r²SCAN+SOC single point with band energies, 10 runs (8 atoms, 48 k-points): from 8 s (bands at 10 k-points) to 67 s (bands at 120 k-points) on 16 vCPUs (AMD EPYC), summing to 4.5 min.", "Gaussian-process model of a hybrid's correction to the bands, 3 runs: 5 to 7 s each on 4 vCPUs (AMD EPYC), summing to 18 s.", "HSE06+SOC single point with band energies, 2 runs (8 atoms, 3×3×3 k-mesh, light settings): 3.4 min (bands at 17 k-points) and 6.2 min (bands at 21 k-points) on 16 vCPUs (AMD EPYC).", "BoltzTraP2, band interpolation and Boltzmann transport (8 atoms, 18 bands, 511 irreducible k-points): 44 s on 4 vCPUs (AMD EPYC).", "BoltzTraP2, band interpolation and search for valleys (8 atoms, 18 bands, 511 irreducible k-points): 28 s on 4 vCPUs (AMD EPYC).", "Together these used 3.9 vCPU-hours."]}}